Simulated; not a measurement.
{"title": "GaCl(g) → GaCl*, on GaAs(111)B-2×2", "sort": "adsorption of a growth species", "process": "epitaxy on GaAs from the vapour, or its doping, pretreatment or contamination", "equation": "GaCl(g) → GaCl*", "surface": "GaAs(111)B-2×2: one As trimer and one rest atom in each 2×2 unit. It is clean. In the equation, * marks a group on the surface.", "molecules": ["gallium monochloride"], "series": [{"series": "adsorption of a growth species, as the reaction changes (crystal: GaAs; face: (111)B-2×2; cover: none)", "what_changes": "the reaction", "here": "GaCl(g) → GaCl*"}, {"series": "adsorption of a growth species, as the face changes (reaction: GaCl(g) → GaCl*; crystal: GaAs; cover: none)", "what_changes": "the face", "here": "(111)B-2×2"}, {"series": "adsorption of a growth species, as the crystal changes (reaction: GaCl(g) → GaCl*; face: (111)B-2×2; cover: none)", "what_changes": "the crystal", "here": "GaAs"}], "method": {"slab": "The slab has 6 atomic layers, and was built at the bulk's r²SCAN+rVV10 lattice constants. Its lowest two layers are held, as is the underside's ending of H on three dangling bonds in four and AsH₃ on the fourth. The top's reconstruction and cover were chosen, and weren't tested against others. For this record DFT relaxed all but the 45 held atoms of the slab's 102 (Ga₃₆As₄₈H₁₈), in a periodic cell of 13.83 by 13.83 Å at 60° (1.66 nm²) that is 27.5 Å high.", "dft": "Plane-wave PAW DFT in our DFT code, with a cutoff of 510 eV (around which the plane waves fade out), a 2×2 mesh of k-points shifted from Γ by 0.5 and 0.5 of a step, Gaussian smearing of 0.02 eV and a dipole correction. Each gas is one molecule in a box, at the same cutoff. Structures were converged on r²SCAN+rVV10's own forces, to 0.03 eV/Å unless a doubt says otherwise, by our optimiser, in which a learned potential only chooses the next point. Each energy is then a single point with a search for lower electronic states, magnetic ones included. The values in HSE06-D3(BJ), rev-vdW-DF2, RPBE and ωB97M-V are such single points on r²SCAN+rVV10's structures, and not those methods' own minima or saddles. RPBE has no dispersion term, so can put a state that dispersion binds, as it does a large adsorbed molecule, far too high.", "search": "Where a state's sites or forms were searched, that was done with the potential PET-MAD (PET-MAD-S 1.6, learned from r²SCAN without spin), with D3(BJ) added. DFT relaxed the lowest few, and its lowest is given, passing over any that were seen to have split or swapped atoms. A lower form may exist."}, "known_errors": ["This sort of step hasn't been checked against measurements. Where 17 of our saddles' energies from the gas were set against experiments, mostly for small molecules on silicon and metals, r²SCAN+rVV10 was off by 0.38 eV on average (70% of their mean size), and too low in 16. On the same structures the error was 0.30 eV (55%) in rev-vdW-DF2, 0.28 eV (51%) in RPBE.", "On our structures, mostly of non-metals, VASP's single points repeated 133 of r²SCAN+rVV10's barriers to 0.008 eV on average (1% of their mean size), and 159 reaction energies to 0.012 eV (1%). A finer k-mesh moved such values by under 0.01 eV on average (under 1%), and by 0.17 eV at most.", "Energies are electronic ones, extrapolated to no smearing, with no zero-point, thermal or entropy terms and no spin–orbit coupling. They hold for this slab and coverage, and the slab's size wasn't varied for this case."], "doubts": ["Some of these results are doubtful; see the notes after them."], "values": [{"quantity": "adsorption energy", "definition": "The energy with the molecule in the lowest place that was found, less that of the surface and the molecule apart, so it's negative where it binds. No path from the gas was calculated.", "eV": {"r²SCAN+rVV10": -1.16, "HSE06-D3(BJ)": -1.31, "rev-vdW-DF2": -0.76, "RPBE": -0.26, "ωB97M-V": -0.88}, "agreement": "The slab's 4 methods with dispersion agree on the sign, and span 0.55 eV, or 47% of r²SCAN+rVV10's value. RPBE, without dispersion, has the same sign as r²SCAN+rVV10."}], "states": {"about": "All of these are r²SCAN+rVV10's, unless a key names another method. An atom's number is its place in the cell, and a bonded neighbour is any atom within about 1.3 times the sum of the covalent radii, which at a saddle can be a mere contact. Bader's charges are left out where their basins were doubtful, and on a slab with covalent bonds between like atoms, where their signs can mislead. Löwdin's are on another scale, and are too positive by the electrons that their orbitals miss, as their mean shows. A slab's gap and edges are those of the whole thin slab at its k-points, surface states and underside included, so they aren't the material's own. Those points omit Γ, so they can overstate even the slab's gap, and serve only to compare states. Where a molecule has no bound empty level, its LUMO is a state of its box. The dipole is the whole cell's, and is positive where its positive end is on top.", "each": [{"state": "the surface", "formula": "Ga₃₆As₄₈H₁₈", "forms_relaxed_by_dft": 1, "loewdin_charges_e": {"mean of all atoms": 0.03}, "gap_eV": {"r²SCAN+rVV10": 1.77, "HSE06-D3(BJ)": 2.15}, "band_edges_from_the_vacuum_eV": {"r²SCAN+rVV10": {"highest_filled": -5.31, "lowest_empty": -3.54}, "HSE06-D3(BJ)": {"highest_filled": -5.48, "lowest_empty": -3.33}}, "dipole_e_Å": -1.54}, {"state": "GaCl in the gas", "formula": "GaCl", "bonded_neighbours_Å": {"Ga1": "Cl2 2.20", "Cl2": "Ga1 2.20"}, "loewdin_charges_e": {"Ga1": 0.37, "Cl2": -0.3, "mean of all atoms": 0.04}, "homo_lumo_gap_eV": {"r²SCAN+rVV10": 4.64, "HSE06-D3(BJ)": 5.15}}, {"state": "GaCl on the surface", "formula": "Ga₃₇As₄₈H₁₈Cl", "forms_relaxed_by_dft": 8, "bonded_neighbours_Å": {"Ga103": "Cl104 2.18, As99 2.50, As98 2.50, As10 2.72", "Cl104": "Ga103 2.18"}, "loewdin_charges_e": {"Ga103": 0.3, "Cl104": -0.29, "mean of all atoms": 0.03}, "gap_eV": {"r²SCAN+rVV10": 1.49, "HSE06-D3(BJ)": 1.93}, "band_edges_from_the_vacuum_eV": {"r²SCAN+rVV10": {"highest_filled": -5.57, "lowest_empty": -4.08}, "HSE06-D3(BJ)": {"highest_filled": -5.79, "lowest_empty": -3.87}}, "dipole_e_Å": -1.94, "positions_Å": "As10 11.42 7.81 16.65; As98 11.25 3.83 18.48; As99 8.06 5.68 18.47; Ga103 10.50 6.22 18.64; Cl104 11.11 7.30 20.43"}]}, "notes_on_the_results": {"doubts": ["With the molecule on it, the slab's own As98–As99 parted, so the adsorption energy includes that opening."]}, "run_times": ["relaxations with the learned potential PET-MAD and D3(BJ) (104 atoms): 166 s on 8 vCPUs (AMD EPYC).", "r²SCAN+rVV10 relaxation in our DFT code, with the learned potential PET-MAD choosing the steps, 9 runs (102 to 104 atoms): 124 to 526 s each on 16 vCPUs (AMD EPYC, Intel Xeon).", "r²SCAN+rVV10 single point in our DFT code, with a search for lower electronic states, 9 runs (102 to 104 atoms): 294 to 595 s each on 16 vCPUs (AMD EPYC, Intel Xeon, Intel Xeon 6975P-C).", "rev-vdW-DF2 single point in our DFT code, with a search for lower electronic states, 2 runs (102 to 104 atoms): 156 to 296 s each on 16 vCPUs (AMD EPYC, Intel Xeon).", "RPBE single point in our DFT code, with a search for lower electronic states, 2 runs (102 to 104 atoms): 125 to 167 s each on 16 vCPUs (AMD EPYC, Intel Xeon).", "HSE06-D3(BJ) single point in our DFT code, with a search for lower electronic states (102 atoms): 1,601 s on 32 vCPUs (Intel Xeon).", "ωB97M-V single point in our DFT code, with a search for lower electronic states (102 atoms): 4,064 s on 32 vCPUs (Intel Xeon).", "r²SCAN+rVV10 relaxation of a molecule in our DFT code, with the learned potential PET-MAD choosing the steps (2 atoms): 15 s on 8 vCPUs (AMD EPYC).", "r²SCAN+rVV10 single point of a molecule in our DFT code, with a search for lower electronic states (2 atoms): 13 s on 8 vCPUs (AMD EPYC).", "rev-vdW-DF2 single point of a molecule in our DFT code, with a search for lower electronic states (2 atoms): 8 s on 8 vCPUs (AMD EPYC).", "RPBE single point of a molecule in our DFT code, with a search for lower electronic states (2 atoms): 5 s on 8 vCPUs (AMD EPYC).", "HSE06-D3(BJ) single point of a molecule in our DFT code, with a search for lower electronic states (2 atoms): 11 s on 8 vCPUs (AMD EPYC).", "ωB97M-V single point of a molecule in our DFT code, with a search for lower electronic states (2 atoms): 25 s on 8 vCPUs (AMD EPYC).", "HSE06-D3(BJ) single point in our DFT code, with a search for lower electronic states (104 atoms): 33 s on one H100.", "ωB97M-V single point in our DFT code, with a search for lower electronic states (104 atoms): 98 s on one H100."]}